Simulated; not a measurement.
{"formula": "Ba2AlH7", "space_group": "C2/c", "property": "orbital make-up of the electronic states", "method": {"name": "r²SCAN, with Löwdin's projections of the states", "program": "our DFT code", "known_error": "In our tests on 61 crystals, our DFT code and VASP agreed within 0.05 eV on a centre and 1 point on a share nine times in ten, but another choice of orbitals often changes a share by 10 to 60% of itself, and typically moves a centre by 0.1 eV, or by 0.3 for an early metal's d and 0.7 for a metal's p."}, "notes": ["Our DFT code projects the states on free atoms' orbitals, made orthogonal by Löwdin's method, and our own script averages over energy, so counts and shares are approximate.", "A shell's centre is the mean energy of the middle 80% of its filled states, over all its element's atoms, and its marks are the means around their 10% and 90% points. Its count includes its share of the bonds, so a formally empty shell has one too.", "Energies are from the valence-band top, and states are counted down to −12 eV, or −17 for Ba 5p and Al 3p. A shell may have gaps between its marks, so its centre is a mean and needn't be a level. Weight in a distant band can pull a mark far out, and the centre too.", "The shares of the highest filled and the lowest empty state are means over any states that are degenerate with them. Those within 0.3 eV can differ, since a flatter band nearby can outweigh that state.", "The rest of the states lies in shells that aren't named, such as most elements' outer s, or in no orbital, as between the atoms. Most metals' empty p shells aren't projected on, so their neighbours' counts and shares take in part of that weight.", "The empty d shell of Ba is projected on for the shares, and not for the counts.", "The d shell of Ba is wide enough to take in part of the neighbours' states, so its weight in the filled states can be too high.", "These states are calculated without spin–orbit coupling, which would split Ba 5p.", "The remaining notes are on the crystal's structure and ground state.", "The gap in r²SCAN is typically 20 to 30% too narrow, by our tests."], "values": {"filled_shells": {"Ba 5p": {"electrons_per_atom": 6.0, "centre_eV": -11.68, "lower_mark_eV": -12.0, "upper_mark_eV": -10.6}, "Al 3p": {"electrons_per_atom": 2.2, "centre_eV": -2.68, "lower_mark_eV": -5.6, "upper_mark_eV": -2.2}, "H 1s": {"electrons_per_atom": 1.4, "centre_eV": -1.77, "lower_mark_eV": -4.9, "upper_mark_eV": -0.4}}, "shares_within_0.3_eV_of_the_valence_band_top_percent": {"H 1s": 87, "Ba 5d": 9, "Al 3p": 1, "the rest": 3}, "shares_within_0.3_eV_of_the_conduction_band_bottom_percent": {"Ba 5d": 81, "Al 3p": 4, "H 1s": 3, "the rest": 12}, "shares_of_the_highest_filled_state_percent": {"H 1s": 93, "Ba 5d": 4, "the rest": 3}, "shares_of_the_lowest_empty_state_percent": {"Ba 5d": 87, "Al 3p": 3, "H 1s": 2, "the rest": 8}}, "structure": {"cell": {"a": 14.207, "b": 10.218, "c": 8.542, "beta": 114.83}, "sites": [["Ba", "8f", 0.0935, 0.1646, 0.0181], ["Ba", "8f", 0.1435, 0.4247, 0.4779], ["Al", "8f", 0.1759, 0.1441, 0.7006], ["H", "8f", 0.0572, 0.3965, 0.1252], ["H", "8f", 0.082, 0.0437, 0.717], ["H", "8f", 0.1008, 0.1518, 0.478], ["H", "8f", 0.1019, 0.2791, 0.7213], ["H", "8f", 0.2347, 0.2534, 0.3261], ["H", "8f", 0.2414, 0.0049, 0.6845], ["H", "8f", 0.2512, 0.3558, 0.0787]], "relaxed_in": "r²SCAN", "starting_structure": "a measured one, of the deuterated compound, from the Crystallography Open Database"}, "ground_state": {"method": "r²SCAN", "program": "our DFT code", "energy_above_hull_meV_per_atom": 0, "magnetic_order": "none"}, "notes_on_the_results": {"notes": ["The highest energy at which Ba 5p holds most of the states is −11.34 eV, and the next band begins 4.80 eV above that."]}, "run_times": {"this_property": ["Our DFT code, r²SCAN single point with density of states, 2 runs (40 atoms, 36 k-points, 7×7×7 k-mesh for the density of states): 40 to 49 s each on 16 vCPUs (AMD EPYC).", "Of these, the runs added for the analysis of the shells (methods run: r²SCAN) used 11 vCPU-minutes.", "Of these, the runs added for the analysis of the band edges (methods run: r²SCAN) used 13 vCPU-minutes.", "A calculation may also rest on runs that weren't added for it."]}}